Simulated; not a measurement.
{"material": "amorphous SiO₂/largely crystalline HfO₂ with an oxide layer of 75% U and 25% Te", "family": "dipole layers between amorphous silica and largely crystalline hafnia", "design": {"dopant": "Te", "codopant": "U", "share": 75}, "added_cations_1e14_per_cm2": {"Te": 1.81, "U": 5.44}, "method": "Learned potentials made this structure. NEP89 quenched the two films, and PET-MAD relaxed them, and then, with every mass set to 25 u, melted the middle of the stack at 5000 K, held it at 3200 K for 4.5 ps, cooled it to 1400 K in 9 ps and then to 100 K, and relaxed it. r²SCAN at 500 eV (PAW, Γ point, dipole correction) then relaxed it for up to 12 steps, towards 0.12 eV/Å. Atoms tagged 0 stayed where the potentials put them, and those tagged 2 moved as one body. The undoped stacks' and crystalline oxides' values were calculated beforehand in the DFT code, with the same PAW files. A threshold shift is the vacuum step of a blank, which is the same stack with a layer of HfO₂, less this stack's.", "check_against_measurements": "This method missed its check: for six elements, differences between mean shifts were 0.32 V off, where 0.25 was allowed and predicting no change gives 0.44. That supports a large change's direction, and not its size. The other quantities are unchecked. No measured shift was compared for Te. No measured shift was compared for U.", "limits": "There is no silicon channel, gate metal or fixed charge, and the layer was put at the interface by hand. The potentials have no explicit long-range electrostatics. PET-MAD's energies favour large dipoles more than r²SCAN's do, so it probably exaggerates differences between layers. The slab's free faces can set its gap. The melt's height is fixed by an assumed volume for each oxide, which the added thickness mostly repeats.", "note": "This is one small glass. Its step scatters from glass to glass by 0.6 to 1.2 V, depending on the layer, so only the mean of many is a prediction. A state's shares are as the DFT code divides it among the atoms, and another division would give other shares.", "zero_of_the_shifts": "The blank only adds HfO₂ to HfO₂, which should shift nothing, yet its vacuum step lies 0.26 ± 0.05 V from that of the stack with no layer, for an unknown cause. So the zero of these shifts is unsure by about that much, and those from the blank were mostly more negative than the measured ones.", "threshold_shift_of_all_cells_V": {"mean": -0.305, "standard_error": 0.071, "cells": 121, "mean_from_the_stack_with_no_layer": -0.029}, "r2SCAN": {"vacuum_step_hafnia_less_silica_eV": -0.478, "slab_gap_eV": 1.37, "highest_filled_state_shares": {"O": 0.94, "Si": 0.0, "Hf": 0.05, "Te": 0.0, "U": 0.0}, "lowest_empty_state_shares": {"O": 0.09, "Si": 0.0, "Hf": 0.0, "Te": 0.0, "U": 0.91}, "threshold_shift_V": -0.624, "largest_force_left_eV_per_angstrom": 0.089, "dopants": {"Te": {"effective_coordination_number": 2.97, "oxygen_bond_angstrom": 1.869, "share_of_its_oxygens_on_Si": 0.5, "share_of_its_oxygens_on_Hf": 0.33}, "U": {"effective_coordination_number": 3.94, "oxygen_bond_angstrom": 1.983, "share_of_its_oxygens_on_Si": 0.12, "share_of_its_oxygens_on_Hf": 0.5}}, "Si_O_Si_bridges": 40, "oxygens_on_one_Si": 16, "O_O_bonds": 0}, "structure_from_the_learned_potentials": {"cell_angstrom": [10.5, 10.5, 30.0], "elements": "O Si O Si O O Si Si O Si O Si O O O O Si O O O O Si Si O O O Si O O O O O Si O O O O Si O O O O Si O O Si Si Si O O O Si O O Si O O O O O O Si Si O O O O O Si Si Si Si O O O O O Hf O Hf O Hf O O O O Hf O O O Hf O O O Hf Hf O O O O O Hf O O O Hf O O O O O Hf Hf Hf Hf Hf Hf O O Hf O O O O Hf Hf O Hf O O Hf O Hf O O O O Hf Hf Hf O O O O Te O O O Te O U O O O O O U O U O O O O U O U O O O O U O O O", "tags": "110001111000001110101000011001101010100010010100000011001001111111111100121211121111221212211211111221221222122112122122212212122222111122121211111111111111111111111111111111", "positions_angstrom": [[3.748, 6.687, 12.588], [7.021, 10.351, 11.386], [5.775, 4.204, 5.333], [0.482, 7.724, 5.976], [7.397, 4.171, 7.343], [2.553, 3.574, 9.705], [4.052, 0.512, 11.493], [2.068, 10.138, 13.703], [3.334, 8.537, 18.986], [7.151, 4.893, 5.896], [1.87, 5.605, 8.212], [2.647, 4.184, 8.222], [4.549, 8.046, 6.234], [10.038, 4.964, 7.208], [7.175, 2.504, 9.441], [7.778, 7.616, 9.338], [6.63, 6.484, 9.484], [0.224, 9.252, 5.432], [5.93, 6.862, 10.94], [6.677, 8.81, 7.347], [5.532, 0.055, 11.947], [1.114, 0.074, 5.885], [10.056, 5.0, 5.577], [2.691, 8.866, 8.138], [0.391, 0.531, 7.253], [2.665, 3.762, 12.422], [3.46, 3.516, 11.037], [0.072, 7.45, 7.552], [1.223, 1.496, 5.104], [10.139, 5.752, 9.695], [2.724, 9.699, 15.074], [8.544, 4.627, 5.072], [2.791, 8.653, 9.733], [0.797, 4.043, 5.096], [7.173, 3.15, 19.001], [3.434, 2.932, 5.388], [6.874, 10.051, 9.779], [5.918, 7.465, 6.865], [4.088, 4.281, 7.487], [10.306, 6.548, 5.094], [7.311, 5.58, 14.19], [8.363, 1.619, 7.438], [0.286, 5.98, 8.233], [9.133, 3.536, 10.909], [2.669, 10.062, 5.938], [8.779, 9.174, 20.107], [9.507, 0.617, 8.06], [7.537, 9.067, 8.693], [5.611, 6.534, 8.158], [2.092, 7.518, 5.924], [8.942, 9.605, 8.165], [4.738, 3.371, 6.29], [7.934, 1.2, 11.566], [9.633, 1.292, 9.556], [7.131, 2.637, 7.828], [1.788, 3.089, 7.35], [3.603, 7.29, 10.031], [5.706, 2.26, 7.061], [6.842, 6.506, 5.928], [6.044, 2.007, 16.82], [3.488, 9.982, 10.359], [8.487, 2.145, 10.36], [7.232, 1.877, 17.9], [7.491, 5.157, 9.748], [6.741, 0.713, 18.977], [4.166, 2.058, 11.014], [1.382, 5.985, 18.686], [1.284, 8.391, 10.327], [4.362, 6.409, 11.156], [8.904, 5.11, 10.561], [1.808, 2.898, 5.712], [3.081, 8.616, 6.572], [10.223, 10.338, 16.048], [1.986, 9.012, 24.924], [3.635, 0.547, 19.381], [5.486, 9.01, 24.92], [5.163, 8.036, 20.706], [5.536, 4.348, 19.747], [4.453, 4.809, 10.821], [3.737, 2.613, 24.486], [2.044, 3.045, 17.544], [3.593, 1.821, 20.933], [1.689, 8.688, 13.036], [4.566, 5.069, 14.328], [3.739, 4.082, 23.095], [7.239, 4.081, 23.104], [3.139, 8.982, 16.87], [1.995, 6.569, 24.868], [1.926, 5.644, 21.29], [0.236, 4.085, 23.107], [7.236, 2.608, 24.49], [8.971, 7.825, 21.074], [5.498, 2.853, 21.119], [8.986, 6.568, 24.875], [2.581, 5.356, 13.554], [0.065, 3.122, 20.711], [10.038, 9.214, 19.059], [5.475, 5.559, 21.346], [9.45, 6.475, 18.864], [1.99, 3.761, 24.916], [7.241, 1.356, 22.904], [5.238, 9.693, 19.392], [3.745, 6.61, 22.909], [0.229, 1.359, 22.909], [8.782, 6.089, 11.843], [5.489, 5.2, 23.392], [0.234, 9.331, 23.11], [7.24, 6.609, 22.913], [8.809, 2.53, 21.205], [3.735, 9.33, 23.103], [8.985, 3.76, 24.924], [0.183, 6.601, 20.68], [0.316, 1.867, 17.685], [3.738, 7.862, 24.496], [3.348, 7.002, 20.652], [0.236, 7.864, 24.503], [8.987, 5.2, 23.399], [2.208, 0.201, 21.349], [5.488, 1.316, 24.856], [7.237, 7.861, 24.5], [3.736, 1.356, 22.904], [5.522, 0.184, 21.22], [7.239, 9.328, 23.105], [5.488, 6.566, 24.869], [1.628, 9.975, 19.624], [0.235, 2.612, 24.494], [1.162, 7.96, 16.754], [5.488, 10.444, 23.387], [0.239, 6.611, 22.918], [8.985, 9.012, 24.928], [1.985, 10.448, 23.392], [5.484, 3.758, 24.916], [6.931, 7.076, 20.856], [1.051, 6.191, 12.486], [1.877, 0.138, 17.618], [8.621, 10.441, 21.095], [1.985, 1.32, 24.86], [8.985, 10.448, 23.393], [7.165, 1.602, 20.844], [1.99, 5.201, 23.394], [8.74, 1.614, 17.415], [8.983, 1.318, 24.867], [1.962, 5.2, 15.464], [6.648, 6.52, 16.994], [9.753, 1.104, 14.737], [9.543, 5.038, 21.181], [7.278, 8.726, 19.541], [6.124, 7.747, 14.395], [0.384, 7.846, 11.975], [1.59, 8.128, 20.686], [7.645, 7.281, 13.25], [4.752, 10.033, 17.342], [9.34, 7.893, 14.175], [8.08, 8.679, 16.63], [3.819, 7.024, 16.524], [3.936, 5.613, 19.232], [5.621, 5.894, 15.632], [7.714, 4.131, 16.59], [3.942, 1.881, 17.248], [3.078, 0.443, 12.756], [0.181, 2.444, 15.595], [7.724, 9.12, 12.152], [7.027, 5.714, 19.417], [9.802, 8.239, 16.618], [3.576, 1.695, 15.511], [8.6, 5.089, 17.866], [2.068, 2.989, 20.991], [4.29, 2.85, 18.94], [10.178, 3.605, 18.715], [0.476, 1.278, 19.589], [2.614, 5.268, 17.427], [9.535, 6.161, 16.365], [4.314, 4.396, 16.827], [0.677, 0.522, 13.599]]}, "structure_after_r2SCAN": {"cell_angstrom": [10.5, 10.5, 30.0], "elements": "O Si O Si O O Si Si O Si O Si O O O O Si O O O O Si Si O O O Si O O O O O Si O O O O Si O O O O Si O O Si Si Si O O O Si O O Si O O O O O O Si Si O O O O O Si Si Si Si O O O O O Hf O Hf O Hf O O O O Hf O O O Hf O O O Hf Hf O O O O O Hf O O O Hf O O O O O Hf Hf Hf Hf Hf Hf O O Hf O O O O Hf Hf O Hf O O Hf O Hf O O O O Hf Hf Hf O O O O Te O O O Te O U O O O O O U O U O O O O U O U O O O O U O O O", "tags": "110001111000001110101000011001101010100010010100000011001001111111111100121211121111221212211211111221221222122112122122212212122222111122121211111111111111111111111111111111", "positions_angstrom": [[3.713, 6.667, 12.59], [6.979, 10.352, 11.381], [5.775, 4.204, 5.333], [0.482, 7.724, 5.976], [7.397, 4.171, 7.343], [2.531, 3.573, 9.696], [3.99, 0.512, 11.523], [1.985, 10.144, 13.669], [3.06, 8.589, 18.978], [7.151, 4.893, 5.896], [1.87, 5.605, 8.212], [2.647, 4.184, 8.222], [4.549, 8.046, 6.234], [10.038, 4.964, 7.208], [7.167, 2.503, 9.437], [7.763, 7.62, 9.35], [6.618, 6.485, 9.493], [0.224, 9.252, 5.432], [5.896, 6.852, 10.939], [6.677, 8.81, 7.347], [5.484, 0.051, 11.927], [1.114, 0.074, 5.885], [10.056, 5.0, 5.577], [2.691, 8.866, 8.138], [0.391, 0.531, 7.253], [2.579, 3.76, 12.392], [3.417, 3.509, 11.038], [0.072, 7.45, 7.552], [1.223, 1.496, 5.104], [10.119, 5.754, 9.69], [2.524, 9.614, 15.054], [8.544, 4.627, 5.072], [2.756, 8.64, 9.731], [0.797, 4.043, 5.096], [6.814, 3.181, 18.968], [3.434, 2.932, 5.388], [6.862, 10.051, 9.772], [5.918, 7.465, 6.865], [4.088, 4.281, 7.487], [10.306, 6.548, 5.094], [7.207, 5.626, 14.151], [8.363, 1.619, 7.438], [0.286, 5.98, 8.233], [9.118, 3.538, 10.903], [2.669, 10.062, 5.938], [8.445, 9.222, 20.081], [9.507, 0.617, 8.06], [7.537, 9.067, 8.693], [5.611, 6.534, 8.158], [2.092, 7.518, 5.924], [8.942, 9.605, 8.165], [4.738, 3.371, 6.29], [7.9, 1.198, 11.56], [9.622, 1.281, 9.564], [7.131, 2.637, 7.828], [1.788, 3.089, 7.35], [3.572, 7.286, 10.041], [5.706, 2.26, 7.061], [6.842, 6.506, 5.928], [5.606, 2.05, 16.834], [3.387, 9.97, 10.415], [8.474, 2.144, 10.362], [6.842, 1.928, 17.847], [7.478, 5.159, 9.75], [6.441, 0.738, 18.932], [4.113, 2.048, 11.017], [1.072, 5.827, 18.557], [1.217, 8.329, 10.218], [4.328, 6.394, 11.16], [8.886, 5.119, 10.573], [1.808, 2.898, 5.712], [3.081, 8.616, 6.572], [9.984, 10.368, 16.069], [1.644, 9.053, 24.87], [3.383, 0.643, 19.295], [5.144, 9.051, 24.866], [4.864, 8.084, 20.715], [5.166, 4.368, 19.682], [4.424, 4.793, 10.833], [3.395, 2.653, 24.432], [1.663, 3.076, 17.43], [3.267, 1.91, 20.887], [1.703, 8.765, 12.82], [4.454, 5.022, 14.352], [3.397, 4.123, 23.041], [6.897, 4.122, 23.05], [2.914, 8.893, 16.853], [1.653, 6.61, 24.815], [1.595, 5.705, 21.226], [-0.106, 4.126, 23.054], [6.894, 2.649, 24.437], [8.648, 7.877, 21.046], [5.173, 2.911, 21.085], [8.644, 6.609, 24.822], [2.489, 5.351, 13.524], [-0.276, 3.162, 20.692], [9.701, 9.299, 19.024], [5.157, 5.597, 21.28], [9.17, 6.658, 18.774], [1.648, 3.802, 24.862], [6.899, 1.397, 22.851], [4.97, 9.708, 19.387], [3.403, 6.651, 22.856], [-0.113, 1.4, 22.856], [8.745, 6.093, 11.854], [5.147, 5.24, 23.338], [-0.108, 9.371, 23.056], [6.898, 6.649, 22.86], [8.481, 2.564, 21.172], [3.393, 9.371, 23.05], [8.643, 3.8, 24.87], [-0.151, 6.656, 20.664], [-0.102, 1.998, 17.616], [3.396, 7.902, 24.443], [3.038, 7.059, 20.641], [-0.106, 7.905, 24.45], [8.645, 5.241, 23.346], [1.911, 0.237, 21.249], [5.146, 1.357, 24.802], [6.895, 7.901, 24.446], [3.394, 1.396, 22.85], [5.181, 0.239, 21.164], [6.897, 9.369, 23.052], [5.146, 6.607, 24.816], [1.307, 10.023, 19.55], [-0.107, 2.653, 24.44], [0.91, 7.947, 16.842], [5.146, 10.485, 23.333], [-0.103, 6.652, 22.864], [8.643, 9.052, 24.874], [1.643, 10.488, 23.339], [5.142, 3.799, 24.863], [6.603, 7.101, 20.828], [1.012, 6.248, 12.411], [1.688, 0.146, 17.552], [8.28, 10.485, 21.057], [1.643, 1.361, 24.807], [8.643, 10.489, 23.34], [6.832, 1.658, 20.804], [1.648, 5.242, 23.34], [8.34, 1.743, 17.303], [8.641, 1.358, 24.813], [1.79, 5.224, 15.371], [6.392, 6.713, 16.983], [9.566, 1.0, 14.643], [9.208, 5.074, 21.067], [6.957, 8.755, 19.509], [5.978, 7.718, 14.333], [0.355, 7.888, 11.878], [1.244, 8.165, 20.566], [7.567, 7.29, 13.263], [4.478, 10.018, 17.308], [9.158, 7.986, 14.283], [7.872, 8.76, 16.717], [3.624, 7.003, 16.461], [3.627, 5.742, 19.202], [5.463, 5.903, 15.65], [7.128, 4.34, 16.607], [3.518, 1.719, 17.31], [3.052, 0.49, 12.82], [-0.15, 2.424, 15.482], [7.676, 9.125, 12.16], [6.705, 5.756, 19.346], [9.561, 8.261, 16.725], [3.222, 1.767, 15.541], [8.248, 5.178, 17.88], [1.703, 3.014, 21.022], [3.784, 3.012, 18.978], [9.778, 3.664, 18.66], [0.16, 1.334, 19.473], [2.391, 5.206, 17.397], [9.125, 6.144, 16.346], [4.118, 4.458, 16.874], [0.564, 0.465, 13.592]]}, "run_times": ["melt and quench of 2 cells with the learned potential PET-MAD, 64 runs (174 atoms): 2,227 to 6,177 s each on 4 vCPUs (AMD EPYC, Intel Xeon).", "r²SCAN relaxation, 127 runs (174 atoms): 573 to 6,241 s each on 16 vCPUs (AMD EPYC, Intel Xeon).", "HSE06 single point, 4 runs (174 atoms): 844 to 1,177 s each on 16 vCPUs (AMD EPYC)."]}